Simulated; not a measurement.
{"formula": "Ag2Co2US6", "space_group": "C2/m", "property": "plasma frequency and Fermi velocity", "method": {"name": "r²SCAN", "program": "The DFT code and BoltzTraP2 26.3.1", "known_error": "In our tests on 28 metals, its plasma frequencies missed the measured ones by 13% in the median and were mostly too high, most of all in the magnets Fe and FeSn, at 1.7 and 2.6 times the measured."}, "notes": ["BoltzTraP2 interpolated the bands from 6704 irreducible k-points. The sums over the Fermi surface are at 300 K, without spin–orbit coupling. The plasma frequency is Drude's, unscreened. All electrons are taken to have one mean free path λ, which isn't calculated. Correlations that make electrons heavier are left out.", "In reality an actinide's 5f bands are much changed by spin–orbit coupling and by correlation, which are left out, so these figures are only a rough guide wherever those bands reach the Fermi level.", "These are the figures of the magnetic order that is given, and can change much with that order.", "The remaining notes are on the crystal's structure and ground state.", "A partly filled 5f shell has several states in r²SCAN, and a calculation can end in one that is up to 0.1 eV per atom above the lowest, with another gap and another ranking of the magnetic orders.", "The ground state's moments on uranium are the spins alone, without the orbital moments that spin–orbit coupling brings. The real moments on uranium, and their order, may be quite different, or they may vanish.", "r²SCAN puts the filled 5f levels of uranium too high and the empty ones too low, which can close a gap, and then makes its magnetic order unreliable.", "Without a U, r²SCAN can turn an insulating sulfide or selenide with moments into a metal, as r²SCAN did GaV₄S₈ in our tests, though most such metals had no gap in HSE06 either.", "r²SCAN can give a metal moments that are too large, or that the real one lacks, and can choose the wrong order."], "caution": "Some of these results are doubtful; see the notes after them.", "values": {"plasma_frequency_eV": 1.25, "rms_fermi_velocity_1e5_m_per_s": 2.59, "resistivity_times_mean_free_path_1e-16_ohm_m2": 89.4, "lowest_plasma_frequency_eV": 0.82, "highest_plasma_frequency_eV": 1.72, "resistivity_times_mean_free_path_along_best_axis_1e-16_ohm_m2": 52.1, "resistivity_times_mean_free_path_along_worst_axis_1e-16_ohm_m2": 199, "spin_polarisation_of_current_percent": 100}, "structure": {"cell": {"a": 5.98, "b": 10.433, "c": 6.586, "beta": 103.18}, "sites": [["Ag", "4g", 0, 0.1394, 0], ["Co", "4h", 0, 0.3345, 0.5], ["U", "2c", 0, 0, 0.5], ["S", "4i", 0.3269, 0, 0.289], ["S", "8j", 0.2358, 0.1902, 0.7111]], "relaxed_in": "r²SCAN", "starting_structure": "a calculated one from the Alexandria database"}, "ground_state": {"method": "r²SCAN", "program": "dft", "energy_above_hull_meV_per_atom": 65, "magnetic_order": "ferromagnetic", "kind_of_order_is_decided_in_this_method": false}, "notes_on_the_results": {"notes": ["The plasma frequency is 1.72 eV at 3° from a, 1.04 along b and 0.82 at 3° from the normal to the ab plane, with a root mean square of 1.25.", "The resistivity times λ is 52.1 × 10⁻¹⁶ Ω m² along a, 107 along b and 199 normal to the ab plane, with a harmonic mean of 89.4.", "The mean plasma frequency is 1.25 eV for the majority spin and 0.00 eV for the minority spin, which add in squares. In these sums the two spins have 0.16 and 0.00 states per eV and atom. With one relaxation time, the current's spin polarisation is 100%, in favour of the majority spin.", "In this method it has few carriers, whose number rests on a slight overlap of the bands, so these figures are only rough.", "The remaining notes are on the crystal's structure and ground state.", "The magnetic order is undecided, since an order that lay near or below parallel spins in rougher runs has no final run on this structure."]}, "run_times": {"this_property": ["r²SCAN single point with band energies, 22 runs (11 atoms, 480 k-points, spin-polarised): from 62 s (bands at 336 k-points) to 2.8 min (bands at 670 k-points) on 16 vCPUs (Intel Xeon), summing to 36 min.", "BoltzTraP2, band interpolation and Boltzmann transport, 4 runs (11 atoms, 4 bands): from 3 s (109 irreducible k-points) to 27 s (2,410 irreducible k-points) on 4 vCPUs (AMD EPYC), summing to 39 s.", "BoltzTraP2, band interpolation and Boltzmann transport (11 atoms, 4 bands, 6,704 irreducible k-points): 90 s on 32 vCPUs (AMD EPYC).", "Together these used 10 vCPU-hours."]}}